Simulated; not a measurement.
{"property": "hyperfine couplings of a paramagnetic defect, as ESR and ENDOR would see them", "host": "monoclinic HfO₂", "formula": "HfO2", "defect": "S on a site of O next to Ti on a site of Hf", "symbol": "S_O–Ti_Hf", "charge": 1, "spin_S": "1/2", "lies_on": "site 2 of O's 2 kinds (3 Hf at a mean 2.08 Å in the crystal)", "method": "Every coupling is calculated by DFT, and not measured, in the plane-wave PAW program VASP 6.6.1 (a patched build), with the tensors as in Szász, Hornos, Marsman and Gali (Phys. Rev. B 88, 075202). Each is under its method's name: the screened hybrid HSE06; DD-PBE0, an unscreened hybrid with a share of 1/ε∞ = 0.22 of exact exchange (with ε∞ from r²SCAN in our DFT code); the meta-GGA r²SCAN; or the GGA PBEsol. With less exact exchange a trapped carrier tends to spread further. The cell has 144 sites, on r²SCAN's lattice from our DFT code, with the Γ point alone, a cutoff of 400 eV and the PAW files Hf_sv, O, S_GW and Ti_sv. The starting structure and the spin came from an earlier search over sites, shapes and spins, in r²SCAN and HSE06 in our DFT code. HSE06 relaxed it at that spin, aiming at forces under 0.05 eV/Å. Each method was then made self-consistent at that one structure and spin, from HSE06's orbitals. The contact term includes VASP's perturbative term for the core's polarisation at O and Ti, which VASP finds with a GGA's potential in every method. It leaves out the frozen core's polarisation at Hf and S. No quadrupole coupling is given for Hf, as the field gradient there depends too much on the PAW file or on spin–orbit coupling. The calculation is scalar-relativistic, with no spin–orbit coupling, and so has no g shift and no orbital term. It has no vibrations either. Nuclear spins, moments and abundances are from EasySpin's table, after Stone (IAEA INDC(NDS)-0658 and 0650).", "lab_check": "For nuclei other than transition-metal guests' own, the method passed its check against 73 measured couplings of 45 centres: HSE06's median error in a coupling's size was 7%, with 65 within 30%. DD-PBE0's was 7%, r²SCAN's 10% and PBEsol's 19%. HSE06's median error in 16 measured quadrupole couplings' sizes was 8%, and 58 of 71 centres had the point group of their source's model. Signs weren't checked, and many of the measured values were read from abstracts or from others' tables. Another 8 measured centres have no finished calculation.", "known_error": "In tests in HSE06 on a few centres, the largest coupling of the atom with the most spin changed by up to 7% in a cell twice as large (5 centres, in SiC, AlN, Si₃N₄ and HfO₂), by up to 3% with a higher cutoff and finer grids (9 centres), and by under 1% when relaxed further (10). In the first two of those tests, weaker couplings changed by up to 11% and 6%. All of those were at the Γ point. For five more centres in smaller cells of InGaZnO₄, In₂O₃ and ZnO, three of them at a mean-value point, the higher cutoff and finer grids changed none by over 4%. In narrower gaps the spin reaches further, and the errors are larger: for Se⁺ in Si, in PBEsol, 512 sites on a mesh changed the nearest Si's coupling by about 20%, and a weaker one by over a factor of two. Each PAW file was tested on a few small radicals or free ions, against all-electron X2C in PySCF in the same functional, with the coupling's operator by our own code. Each isotope below has VASP's error in a for the worst test with s-like spin, and for the worst with pure p or d spin, whose a comes from polarisation alone, where there was such a test. Those errors are percentages of the all-electron HSE06 value, and a positive one lies on the side away from zero. With p or d spin, much of r²SCAN's and PBEsol's difference from HSE06 in a is this error in the core's treatment, so b and the atoms' spins compare the functionals more fairly. The field gradients weren't tested in that way. Quadrupole couplings of B, Zn, Ga, Ge and In may be somewhat off. Searching 61 defects again, with three times the random moves, found a lower state at 7 of their 183 stable charges (4%).", "definitions": "Couplings are for H = S·A·I, with the state's whole spin S, and include the sign of the isotope's magnetic moment. The isotropic part a is the contact term. The axial part b is half of the dipolar principal value of largest size, so an axial tensor has a + 2b along its axis and a − b across it. At g = 2, 28.0 MHz splits a line by 1 mT. Vzz is the electric field gradient's principal value of largest size, and η is |Vxx − Vyy|/|Vzz|. In the methods other than HSE06, b and Vzz are from the principal values whose axes lie nearest to HSE06's. An atom's spin is the net spin, in electrons, of all the space that is nearer to it than to any other atom, so a vacancy's is shared among its neighbours. The parts by angular momentum are those within its PAW sphere, which misses much of a diffuse orbital and can take in some of a neighbour's. Places are in Å from the defect's middle. They and the axes are in the Cartesian frame of the primitive cell below. A small v is a vacancy.", "notes": ["In the search this charge was never the lowest, at any Fermi level in the gap, so it would be seen only out of equilibrium, as after light or irradiation."], "structure_in_HSE06": {"atoms_as_element_x_y_z_spin": ["Ti -0.49 -1.05 0.00 0.01", "S 0.49 1.05 0.00 0.51", "O 1.22 -1.79 0.15 0.00", "O -1.04 -2.19 -1.45 0.00", "O -1.46 -2.29 1.11 0.00", "O 0.29 -0.22 1.87 0.31", "O -2.01 0.31 0.88 0.00", "O -1.44 0.33 -1.78 0.03", "Hf 2.74 1.97 -0.52 0.00", "O 1.49 3.54 0.12 0.00", "Hf -0.81 1.45 2.47 -0.01", "Hf 0.02 1.50 -2.79 0.04", "O -0.99 3.01 -1.53 0.04", "O 3.21 0.42 0.87 0.01", "O -1.49 2.93 1.10 0.00"]}, "spin_on_all_atoms_by_element": {"HSE06": {"Hf": 0.03, "O": 0.45, "S": 0.51, "Ti": 0.01}, "DD-PBE0": {"Hf": 0.03, "O": 0.46, "S": 0.5, "Ti": 0.01}, "r²SCAN": {"Hf": 0.03, "O": 0.47, "S": 0.49, "Ti": 0.01}, "PBEsol": {"Hf": 0.04, "O": 0.48, "S": 0.47, "Ti": 0.01}}, "isotopes": {"³³S": {"I": "3/2", "γ/2π_MHz/T": 3.272, "Q_barn": -0.0678, "natural_abundance_percent": 0.76, "tests_on_radicals": {"with s-like spin": {"all_electron_a_in_HSE06_MHz": 230, "VASP's_error_percent": {"HSE06": 1, "r²SCAN": -3, "PBEsol": 3}}, "with pure p spin": {"all_electron_a_in_HSE06_MHz": 34.3, "VASP's_error_percent": {"HSE06": -1, "r²SCAN": -18, "PBEsol": 18}}, "VASP's_error_in_b_in_HSE06_percent": 0}}, "⁴⁷Ti": {"I": "5/2", "γ/2π_MHz/T": -2.404, "Q_barn": 0.302, "natural_abundance_percent": 7.44, "tests_on_radicals": {"with pure d spin": {"all_electron_a_in_HSE06_MHz": 54.8, "VASP's_error_percent": {"HSE06": 21, "r²SCAN": -7}}, "with s-like spin": {"all_electron_a_in_HSE06_MHz": -40.1, "VASP's_error_percent": {"HSE06": -18, "r²SCAN": 28, "PBEsol": -20}}, "VASP's_error_in_b_in_HSE06_percent": 6}}, "¹⁷O": {"I": "5/2", "γ/2π_MHz/T": -5.774, "Q_barn": -0.0256, "natural_abundance_percent": 0.038, "tests_on_radicals": {"with s-like spin": {"all_electron_a_in_HSE06_MHz": -275, "VASP's_error_percent": {"HSE06": 3, "r²SCAN": 15, "PBEsol": 6}}, "with pure p spin": {"all_electron_a_in_HSE06_MHz": -58.8, "VASP's_error_percent": {"HSE06": 5, "r²SCAN": 69, "PBEsol": 19}}, "VASP's_error_in_b_in_HSE06_percent": 2}}, "¹⁷⁷Hf": {"I": "7/2", "γ/2π_MHz/T": 1.728, "Q_barn": 3.37, "natural_abundance_percent": 18.6, "tests_on_radicals": {"with pure d spin": "none", "with s-like spin": {"all_electron_a_in_HSE06_MHz": 511, "VASP's_error_percent": {"HSE06": 10, "r²SCAN": 10, "PBEsol": 12}}, "VASP's_error_in_b_in_HSE06_percent": -7}}}, "about_the_shells": "No symmetry was imposed on the runs. The approximate point group has those of the crystal's operations that keep the nearby atoms within 0.07 Å (0.2 Å in a flexible network, if its bonds match), and the main spins and their couplings within 15%, in HSE06 or on a mesh if one was run. Spins and tensors are averaged over it, since the supercell and its k-point often have less symmetry than the defect. Where they split like nuclei by more than that, the group found is too low. A shell is the nuclei of one element that lie about as far from the defect's middle and whose principal values match within about 5% of the largest, by symmetry or by chance. Its values are their mean, and its place, neighbours and axis are those of one of them. Only the defect's own atoms, those with the most spin and the most strongly coupled are given, and none that lies nearly as close to the defect's image in the next cell. The values are for one frozen structure, whose spin can be gathered on fewer atoms than ESR finds. A real centre that hops or tunnels between like distortions shows their average, and one on another of the host's sites may differ.", "approximate_point_group": "C1", "shells": [{"nucleus": "³³S", "count": 1, "role": "the defect's own and the one with the most spin in HSE06", "place_Å": "0.49 1.05 0.00", "spin_on_each_atom": {"HSE06": 0.507, "DD-PBE0": 0.504, "r²SCAN": 0.494, "PBEsol": 0.465}, "spin_in_its_sphere_in_HSE06": {"s": 0.016, "p": 0.324, "d": 0.006}, "isotropic_a_MHz": {"HSE06": 41.9, "DD-PBE0": 39.3, "r²SCAN": 61.7, "PBEsol": 39.7}, "axial_b_MHz": {"HSE06": 52.8, "DD-PBE0": 52.5, "r²SCAN": 50.9, "PBEsol": 47.8}, "principal_values_in_HSE06_MHz": [147, -11.1, -10.7], "axis_of_b_in_HSE06": "0.31 -0.48 0.82", "quadrupole_coupling_eQVzz/h_MHz": {"HSE06": -31.8, "DD-PBE0": -31.6, "r²SCAN": -30.0, "PBEsol": -29.3}, "η_in_HSE06": 0.2}, {"nucleus": "⁴⁷Ti", "count": 1, "role": "the defect's own", "place_Å": "-0.49 -1.05 0.00", "from_the_nearest_atom_with_the_most_spin_Å": 2.32, "neighbours": "6 O at 1.87 to 2.45 Å and 1 S at 2.32 Å", "spin_on_each_atom": {"HSE06": 0.011, "DD-PBE0": 0.011, "r²SCAN": 0.011, "PBEsol": 0.013}, "spin_in_its_sphere_in_HSE06": {"d": 0.011}, "isotropic_a_MHz": {"HSE06": 0.7, "DD-PBE0": 0.67, "r²SCAN": 0.36, "PBEsol": 0.68}, "core's_part_of_a_in_HSE06_MHz": 0.66, "axial_b_MHz": {"HSE06": -0.65, "DD-PBE0": -0.65, "r²SCAN": -0.61, "PBEsol": -0.62}, "principal_values_in_HSE06_MHz": [1.72, 0.98, -0.6], "axis_of_b_in_HSE06": "0.45 0.86 -0.22", "quadrupole_coupling_eQVzz/h_MHz": {"HSE06": -36.8, "DD-PBE0": -36.9, "r²SCAN": -36.9, "PBEsol": -36.2}, "η_in_HSE06": 0.6}, {"nucleus": "¹⁷O", "count": 1, "place_Å": "0.29 -0.22 1.87", "from_the_nearest_atom_with_the_most_spin_Å": 2.27, "spin_on_each_atom": {"HSE06": 0.311, "DD-PBE0": 0.309, "r²SCAN": 0.302, "PBEsol": 0.281}, "spin_in_its_sphere_in_HSE06": {"s": 0.009, "p": 0.27}, "isotropic_a_MHz": {"HSE06": -63.0, "DD-PBE0": -60.3, "r²SCAN": -74.6, "PBEsol": -42.1}, "core's_part_of_a_in_HSE06_MHz": 44.9, "axial_b_MHz": {"HSE06": -51.9, "DD-PBE0": -51.4, "r²SCAN": -50.0, "PBEsol": -44.6}, "principal_values_in_HSE06_MHz": [-167, -11.8, -10.3], "axis_of_b_in_HSE06": "-0.26 -0.57 0.78", "quadrupole_coupling_eQVzz/h_MHz": {"HSE06": -3.99, "DD-PBE0": -3.96, "r²SCAN": -3.87, "PBEsol": -3.51}, "η_in_HSE06": 0.18}, {"nucleus": "¹⁷O", "count": 1, "place_Å": "-0.99 3.01 -1.53", "from_the_nearest_atom_with_the_most_spin_Å": 2.89, "neighbours": "4 Hf at 2.15 to 2.26 Å", "spin_on_each_atom": {"HSE06": 0.038, "DD-PBE0": 0.038, "r²SCAN": 0.041, "PBEsol": 0.045}, "spin_in_its_sphere_in_HSE06": {"s": 0.002, "p": 0.028}, "isotropic_a_MHz": {"HSE06": -12.0, "DD-PBE0": -11.7, "r²SCAN": -14.1, "PBEsol": -9.6}, "core's_part_of_a_in_HSE06_MHz": 4.62, "axial_b_MHz": {"HSE06": -5.72, "DD-PBE0": -5.81, "r²SCAN": -6.41, "PBEsol": -6.63}, "principal_values_in_HSE06_MHz": [-23.5, -6.3, -6.28], "axis_of_b_in_HSE06": "-0.54 0.68 -0.50", "quadrupole_coupling_eQVzz/h_MHz": {"HSE06": -0.6, "DD-PBE0": -0.6, "r²SCAN": -0.58, "PBEsol": -0.57}, "η_in_HSE06": 0.21}, {"nucleus": "¹⁷⁷Hf", "count": 1, "place_Å": "0.02 1.50 -2.79", "from_the_nearest_atom_with_the_most_spin_Å": 2.87, "neighbours": "6 O at 2.03 to 2.21 Å and 1 S at 2.87 Å", "spin_on_each_atom": {"HSE06": 0.036, "DD-PBE0": 0.036, "r²SCAN": 0.035, "PBEsol": 0.037}, "spin_in_its_sphere_in_HSE06": {"p": 0.002, "d": 0.016}, "isotropic_a_MHz": {"HSE06": 10.2, "DD-PBE0": 10.1, "r²SCAN": 9.54, "PBEsol": 11.5}, "axial_b_MHz": {"HSE06": 3.94, "DD-PBE0": 3.97, "r²SCAN": 3.95, "PBEsol": 3.9}, "principal_values_in_HSE06_MHz": [18.1, 6.4, 6.05], "axis_of_b_in_HSE06": "0.35 -0.30 0.88"}, {"nucleus": "¹⁷O", "count": 1, "place_Å": "-1.44 0.33 -1.78", "from_the_nearest_atom_with_the_most_spin_Å": 2.72, "neighbours": "3 Hf at 2.12 to 2.24 Å and 1 Ti at 2.45 Å", "spin_on_each_atom": {"HSE06": 0.026, "DD-PBE0": 0.027, "r²SCAN": 0.03, "PBEsol": 0.034}, "spin_in_its_sphere_in_HSE06": {"s": 0.001, "p": 0.021}, "isotropic_a_MHz": {"HSE06": -6.6, "DD-PBE0": -6.48, "r²SCAN": -8.1, "PBEsol": -6.13}, "core's_part_of_a_in_HSE06_MHz": 3.42, "axial_b_MHz": {"HSE06": -4.3, "DD-PBE0": -4.37, "r²SCAN": -4.82, "PBEsol": -5.12}, "principal_values_in_HSE06_MHz": [-15.2, -2.39, -2.22], "axis_of_b_in_HSE06": "0.71 0.17 0.68", "quadrupole_coupling_eQVzz/h_MHz": {"HSE06": 0.46, "DD-PBE0": 0.46, "r²SCAN": 0.5, "PBEsol": 0.43}, "η_in_HSE06": 0.84}, {"nucleus": "¹⁷O", "count": 1, "place_Å": "1.79 2.48 -2.36", "from_the_nearest_atom_with_the_most_spin_Å": 3.05, "neighbours": "3 Hf at 2.07 to 2.13 Å", "spin_on_each_atom": {"HSE06": 0.027, "DD-PBE0": 0.027, "r²SCAN": 0.028, "PBEsol": 0.03}, "spin_in_its_sphere_in_HSE06": {"s": 0.001, "p": 0.018}, "isotropic_a_MHz": {"HSE06": -6.39, "DD-PBE0": -6.19, "r²SCAN": -7.74, "PBEsol": -4.68}, "core's_part_of_a_in_HSE06_MHz": 3.06, "axial_b_MHz": {"HSE06": -3.92, "DD-PBE0": -3.95, "r²SCAN": -4.17, "PBEsol": -4.19}, "principal_values_in_HSE06_MHz": [-14.2, -2.49, -2.45], "axis_of_b_in_HSE06": "-0.30 -0.44 0.85", "quadrupole_coupling_eQVzz/h_MHz": {"HSE06": 1.9, "DD-PBE0": 1.85, "r²SCAN": 1.67, "PBEsol": 1.58}, "η_in_HSE06": 0.58}, {"nucleus": "¹⁷⁷Hf", "count": 1, "place_Å": "2.74 1.97 -0.52", "from_the_nearest_atom_with_the_most_spin_Å": 2.49, "neighbours": "6 O at 2.07 to 2.19 Å and 1 S at 2.49 Å", "spin_on_each_atom": {"HSE06": 0.0, "DD-PBE0": 0.0, "r²SCAN": -0.002, "PBEsol": 0.003}, "spin_in_its_sphere_in_HSE06": {"p": -0.001, "d": -0.002}, "isotropic_a_MHz": {"HSE06": -11.8, "DD-PBE0": -11.4, "r²SCAN": -14.6, "PBEsol": -7.84}, "axial_b_MHz": {"HSE06": -0.7, "DD-PBE0": -0.68, "r²SCAN": -0.82, "PBEsol": -0.48}, "principal_values_in_HSE06_MHz": [-13.2, -11.4, -10.8], "axis_of_b_in_HSE06": "0.80 0.59 -0.10"}], "agreement_between_methods": {"about": "Each is against HSE06. The overlap is 1 − Σ|s − s′|/Σ(|s| + |s′|) over all atoms, and is 1 where their spins are the same. The counts and the mean are over the shells above that have a principal value of 5 MHz or more in HSE06, and the mean is of the changes' sizes, in the principal value whose axis lies nearest to that of HSE06's largest. DD-PBE0 has nearly HSE06's share of exact exchange in this host, so their agreement is little test.", "DD-PBE0": {"overlap_of_the_atoms'_spins": 0.99, "shells_with_the_same_sign_of_a": "7 of 7", "same_strongest_shell": true, "mean_change_in_the_largest_principal_value_percent": 1}, "r²SCAN": {"overlap_of_the_atoms'_spins": 0.97, "shells_with_the_same_sign_of_a": "7 of 7", "same_strongest_shell": true, "mean_change_in_the_largest_principal_value_percent": 12}, "PBEsol": {"overlap_of_the_atoms'_spins": 0.93, "shells_with_the_same_sign_of_a": "7 of 7", "same_strongest_shell": false, "mean_change_in_the_largest_principal_value_percent": 13}}, "host_crystal": {"space_group": "P2_1/c", "primitive_cell_Å": ["5.1136 0.0000 -0.0068", "0.0000 5.1816 0.0000", "-0.8647 0.0000 5.2237"], "supercell_matrix": [[-1, 2, -1], [1, 2, 1], [2, -1, -1]], "nearest_image_Å": 12.4}, "run_times": ["a rough start in PBEsol or PBEsol+U, an HSE06 relaxation, and the couplings in HSE06 and then in the three other methods, in VASP (144 atoms): 6,036 s on 16 vCPUs (Intel Xeon)."]}